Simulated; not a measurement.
{"formula": "YMgPd", "space_group": "P-62m", "property": "vacancy", "of": {"defect": "Mg vacancy", "charge": 0}, "method": {"name": "r²SCAN supercell, relaxed in a fixed cell", "program": "dft", "known_error": "In 25 pure metals the vacancy's energy was 0.3 eV from the measured one on average and up to 1.1 eV off; no alloy or metallic compound was checked, and of magnetic compounds only two oxides, whose O vacancies were 0.3 and 0.9 eV too high."}, "notes": ["It is in a supercell of 54 atoms that repeats every 11.0 Å.", "In the compound the chemical potential of Mg is at most its element's, and wherever it is lower, the vacancy costs less by as much."], "values": {"formation_energy_with_its_atom_put_in_its_element_eV": 1.45, "the_same_with_no_atom_moved_eV": 1.55, "element_as": "hcp Mg (space group P6_3/mmc)", "change_of_net_moment_muB": 0.0}, "structure": {"cell": {"a": 7.453, "c": 4.052}, "sites": [["Y", "3f", 0.4125, 0, 0], ["Mg", "3g", 0.7565, 0, 0.5], ["Pd", "1a", 0, 0, 0], ["Pd", "2d", "1/3", "2/3", 0.5]], "relaxed_in": "r²SCAN", "starting_structure": "a calculated one from the Materials Project"}, "ground_state": {"method": "r²SCAN", "program": "dft", "energy_above_hull_meV_per_atom": 0, "magnetic_order": "none"}, "notes_on_the_results": {"notes": ["Relaxing moves the nearest atoms: 4 Pd by up to 0.10 Å outwards; 2 Mg by 0.02 Å inwards.", "A learned potential (PET-OMat) gave DFT its first guess. It also pushed the atoms around this vacancy to look for other minima, and the lowest that it reached in that way led DFT to a higher form. Also relaxed: the same site from a pushed guess, 0.05 eV higher (its largest move is Pd's 2.50 Å and its shortest new contact is Pd–Pd at 2.90 Å)."]}, "run_times": {"this_property": ["The learned potential PET-OMat, relaxations of a supercell with a vacancy (53 atoms, 1 defect position): 34 s on 16 vCPUs (AMD EPYC).", "r²SCAN relaxation in a fixed cell, 3 runs (3×3×3 k-mesh, 4 steps): from 49 s (54 atoms) to 64 s (53 atoms) on 16 vCPUs (AMD EPYC), summing to 2.9 min.", "r²SCAN single point, 8 runs: from 47 s (53 atoms, 3×3×3 k-mesh) to 3.1 min (53 atoms, 175 k-points) on 16 vCPUs (AMD EPYC), summing to 17 min.", "r²SCAN single point (9 atoms, 162 k-points): 18 s on 4 vCPUs (AMD EPYC).", "Together these used 5.4 vCPU-hours.", "Its runs, timed or not, include those on the perfect crystal, but not any shared ones behind its element's energy."]}}